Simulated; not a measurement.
{"formula": "WCr2Ni9", "space_group": "P4/mmm", "property": "magnetic moments under pressure", "method": {"name": "r²SCAN, from cells of slightly less and more volume with the shape and atoms relaxed, at 0 K", "program": "dft", "known_error": "In our tests of r²SCAN on three strongly magnetic metals, the net moment's fall with pressure was within 12% of the measured one in two of them, but three times too small in YFe₂, and in 29 crystals whose d ln m/d ln V was 1 or more, another meta-GGA found no magnetic order in half, and typically differed by a factor of two in the rest."}, "notes": ["The values leave out spin–orbit coupling.", "The remaining notes are on the crystal's structure and ground state.", "r²SCAN puts the magnetic metals Cr, Fe and Co too low in energy beside many of their compounds, so one that has been made can seem unstable, most of all where that element is among its competing phases.", "r²SCAN can give a metal moments that are too large, or that the real one lacks, and can choose the wrong order."], "structure": {"cell": {"a": 3.569, "c": 10.645}, "sites": [["W", "1a", 0, 0, 0], ["Cr", "2g", 0, 0, 0.34], ["Ni", "1c", 0.5, 0.5, 0], ["Ni", "2e", 0, 0.5, 0.5], ["Ni", "2h", 0.5, 0.5, 0.3322], ["Ni", "4i", 0, 0.5, 0.1651]], "relaxed_in": "r²SCAN", "starting_structure": "a calculated one from the Alexandria database"}, "values": {"log_moment_slope_with_log_volume": 0.76, "hydrostatic_bulk_modulus_GPa": 211}, "ground_state": {"method": "r²SCAN", "program": "dft", "energy_above_hull_meV_per_atom": 40, "magnetic_order": "ferromagnetic"}, "notes_on_the_results": {"notes": ["With 2% less and more volume (steps of 0.02 in ln V), and the shape and atoms relaxed, in the same magnetic order, the pressure changes by +4.44 and −4.01 GPa, which is a bulk modulus of 211 GPa. Each 1% of volume changes a by 0.33% and c by 0.34%.", "The integral of the spin density's size, which is 0.65 μB per atom, changes by −1.44% when squeezed and by +1.59% when stretched, so d ln m/d ln V is 0.76. The net moment changes by −0.003 and +0.004 μB per formula unit."]}, "run_times": {"this_property": ["r²SCAN relaxation in a fixed cell, 7 runs (12 atoms, 726 k-points, spin-polarised): from 29 s (3 steps) to 81 s (4 steps) on 16 vCPUs (Intel Xeon), summing to 5.3 min."]}}